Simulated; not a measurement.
{"formula": "SrSmCuS3", "space_group": "Pnma", "property": "surface energy and band edges", "of": {"face": "(0 0 1)", "termination": "half a plane of Sr, with S at 1.36 Å beneath it as cut"}, "method": {"name": "r²SCAN on a slab, with HSE06 for the band edges that are marked so", "program": "our DFT code", "known_error": "In our tests on ten faces, ionisation energies were on average 0.4 eV off in HSE06 and 0.8 in r²SCAN, and up to 1.1 and 1.7 too low (MgO), and seven faces' affinities 0.3 and 0.4 eV off on average, and up to 0.9 and 1.2; the surface energy is untested."}, "notes": ["The cut leaves half of one plane on each side, and a face that ends in a whole plane can have very different values.", "The cut breaks 16.8 Sr–S (3.02 to 3.17 Å) bonds per nm², for the two new faces together.", "The band edges leave out the 4f levels of Sm, which may really lie in the gap and set the ionisation energy or the affinity.", "The slab is bare and stoichiometric. A learned potential (PET-OMat) chose its cut and starting positions, from which r²SCAN relaxed it, with its middle held. A reconstruction may have been missed.", "The remaining notes are on the crystal's structure and ground state.", "Sm is calculated as trivalent, with its 4f electrons held in the core, so their moment and levels are left out. Its PAW file is pslibrary's, regenerated with an added f projector that was set by agreement with VASP.", "Sm's empty 4f level may really lie below the conduction band, and narrow the gap.", "r²SCAN puts Cu's and Ag's filled d levels too high, so such a compound's gap is typically 0.6 to 1.1 eV too narrow, and can close."], "caution": "The crystal's structure or ground state is in some doubt; see the notes after the results.", "values": {"surface_energy_J_per_m2": 0.72, "ionisation_energy_eV": 2.51, "electron_affinity_eV": 1.06, "ionisation_energy_hse06_eV": 3.08, "electron_affinity_hse06_eV": 0.93, "gap_at_face_eV": 1.45, "tensile_surface_stress_averaged_over_directions_N_per_m": -0.4, "outer_atoms_move_out_from_slab_middle_A": {"Sr": -0.53}}, "structure": {"cell": {"a": 10.491, "b": 3.974, "c": 12.983}, "sites": [["Sr", "4c", 0.2154, 0.25, 0.0027], ["Sm", "4c", 0.4813, 0.25, 0.7638], ["Cu", "4c", 0.2688, 0.25, 0.2766], ["S", "4c", 0.1031, 0.25, 0.3952], ["S", "4c", 0.2374, 0.25, 0.6738], ["S", "4c", 0.4501, 0.25, 0.3802]], "relaxed_in": "r²SCAN", "starting_structure": "a measured one from the Crystallography Open Database", "slab": {"atoms": 96, "thickness_A": 26.0, "surface_cell": {"a": 7.95, "b": 10.49, "gamma": 90.0}}}, "ground_state": {"method": "r²SCAN", "program": "our DFT code", "energy_above_hull_meV_per_atom": 0, "magnetic_order_without_4f_moments": "none"}, "notes_on_the_results": {"notes": ["The remaining notes are on the crystal's structure and ground state.", "Learned potentials relaxed some other structures of this formula and put them higher, and DFT didn't calculate them, so one may still be lower."]}, "run_times": {"this_property": ["The learned potential PET-OMat, first guess at the structure, which DFT may not use (24 atoms): 7 s on 4 vCPUs (AMD EPYC).", "The learned potential PET-OMat, screening and relaxations of candidate slabs, 3 runs (at most 128 atoms): from 50 s (1 face) to 7.3 min (14 faces) on 16 vCPUs (AMD EPYC), summing to 9.2 min.", "Our DFT code, r²SCAN relaxation in a fixed cell, 6 runs (cell with vacuum): from 20 s (48 atoms, 6 k-points, 6 steps) to 2.3 min (72 atoms, 12 k-points, 7 steps) on 16 vCPUs, summing to 5.3 min.", "Our DFT code, r²SCAN single point, 8 runs: from 10 s (48 atoms, 5 k-points, cell with vacuum) to 2.4 min (96 atoms, 6 k-points, cell with vacuum) on 16 vCPUs, summing to 6.0 min.", "Our DFT code, r²SCAN single point, 4 runs: from 17 s (24 atoms, 4 k-points, cell with vacuum) to 67 s (48 atoms, 12 k-points) on 4 vCPUs (Intel Xeon), summing to 3.1 min.", "Our DFT code, r²SCAN single point with band energies, 3 runs (cell with vacuum): from 63 s (48 atoms, 12 k-points, bands at 21 k-points) to 2.8 min (96 atoms, 6 k-points, bands at 17 k-points) on 16 vCPUs, summing to 5.4 min.", "Our DFT code, r²SCAN single point with band energies, 2 runs (24 atoms, bands at 1 k-point): 23 s (12 k-points) and 30 s (32 k-points) on 4 vCPUs (Intel Xeon).", "Our DFT code, HSE06 single point (24 atoms, 32 k-points): 2.9 min on 32 vCPUs (AMD EPYC).", "Our DFT code, HSE06 single point, 3 runs (cell with vacuum): from 3.1 min (24 atoms, 4 k-points) to 4.0 h (48 atoms, 5 k-points) on 16 vCPUs, summing to 4.5 h.", "Together these used 80 vCPU-hours.", "These runs were for 3 cuts of its faces together."]}}